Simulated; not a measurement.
{"formula": "Ba2PtCuZn6", "space_group": "R-3m", "property": "optical response and colour of a metal", "method": {"name": "r²SCAN", "program": "dft", "known_error": "In our tests on 21 metals, its reflectance near 633 nm missed the measured one by 4 percentage points in the median, but by 19 to 28 in copper, TiN and AuAl₂, and in an earlier test by 38 in VN."}, "notes": ["The spectrum is that of independent particles, without local fields or spin–orbit coupling. The free electrons' damping isn't calculated, but taken as 0.1 eV. The transitions between bands are smeared by 0.1 eV, and their lifetimes, which would smooth peaks and dips, are left out.", "A reflectance is a flat surface's at normal incidence, and the colour is that of its mirror reflection in daylight. They and ε are means over polarisations. The film is free-standing and has that mean ε, and the sunlight is AM1.5G. The sphere is far smaller than the wavelength, and a value for a range is a mean over photon energy. The dip is the lowest clear local minimum from 390 to 750 nm, and its place is only rough.", "The lowest plasmon is taken as the first energy at which ε₁ rises through zero with an ε₂ under 2, or under 5 if that zero is sharp. The strongest peak of energy loss can lie far higher. Over 8 eV ε₁ often grazes zero, so the plasmon can be many eV wide, and another zero could have counted. Its energy hasn't been tested against measurement."], "values": {"unscreened_plasma_energy_of_free_electrons_eV": 3.0, "least_unscreened_plasma_energy_over_polarisations_eV": 2.87, "polarisation_of_plasmon_and_onset": "none, as they are those of the mean ε", "lowest_plasmon_eV": 10.74, "interband_onset_eV": null, "reflectance_percent": {"450 nm": 43, "550 nm": 58, "633 nm": 59, "650 nm": 59}, "permittivity_at_633_nm": {"ε1": -6.0, "ε2": 14}, "dip_in_reflectance": {"wavelength_nm": 440, "reflectance_percent": 43}, "interband_ε2": {"0.5 eV": 66, "0.75 eV": 63, "1 eV": 32, "1.25 eV": 34, "1.5 eV": 25, "2 eV": 14, "3 eV": 10, "5 eV": 4.3}, "plasmonic_quality_−ε1/ε2_at_633_nm": 0.42, "colour_CIELAB": {"L*": 80, "a*": -1, "b*": 13, "C*": 13}, "sunlight_absorbed_by_an_opaque_piece_percent": 39, "daylight_through_a_10_nm_film_percent": 35, "width_of_hyperbolic_range_eV": 0.0, "absorption_of_a_small_sphere_in_water_um2_per_um3": {"400 to 700 nm": 24, "700 to 1350 nm": 5.2}, "mean_interband_ε2_from_800_to_2500_nm": 43}, "structure": {"cell": {"a": 6.626, "c": 17.209}, "sites": [["Ba", "6c", 0, 0, 0.208], ["Pt", "3a", 0, 0, 0], ["Cu", "3b", 0, 0, 0.5], ["Zn", "18h", 0.1322, 0.8678, 0.6124]], "relaxed_in": "r²SCAN", "starting_structure": "a calculated one from the Alexandria database"}, "ground_state": {"method": "r²SCAN", "program": "dft", "energy_above_hull_meV_per_atom": 34, "magnetic_order": "none"}, "notes_on_the_results": {"notes": ["The free electrons' plasma energy is 3.00 eV (3.1 across c and 2.9 along c). With the transitions between bands, the lowest plasmon lies at 10.74 eV, where the mean ε₁ rises through zero and ε₂, with the free electrons' part, is 0.92.", "The mean ε₂ of the transitions between bands is already over 1 at 0.3 eV, the lowest energy that is looked at, so no onset is given. A clear window, in which it stays under 1 just above the plasmon, is looked for only where the plasmon lies under 5 eV.", "At 633 nm, by axis, ε is −3.7 + 15i across c and −11 + 13i along c. Depending on the polarisation, it reflects 54% across c and 67% along c, a contrast of 13 points.", "The absorption of a small sphere of it in water has no strong, clear peak between 0.5 and 5 eV, but rises to 105 μm² per μm³ by 5 eV. The sphere's plasmon needs ε₁ near −3.5 and a small ε₂.", "From 5.36 eV to 5.74 eV, ε₁ is negative for one polarisation and positive for another, and that is the widest of several such stretches. But to count as hyperbolic it has to be larger in size than ε₂ in both, and no such range is 0.05 eV wide. Within that stretch it comes nearest at 5.60 eV, where ε is −2.5 + 3.5i across c and 0.09 + 4.1i along c."]}, "run_times": {"this_property": ["r²SCAN single point with independent-particle optics (10 atoms, 7×7×7 k-mesh, 144 bands, k·p interpolation between the k-points): 1.8 min on 4 vCPUs (AMD EPYC)."]}}